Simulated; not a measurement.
{"material": "amorphous Si₀.₆Al₀.₄O₁.₈ on monolayer MoS₂", "family": "amorphous insulators on monolayer channels", "design": {"channel": "MoS2", "host": "Si", "guest": "Al", "share": 0.4, "nitrogen": 0}, "what": "one cell of amorphous Si₀.₆Al₀.₄O₁.₈", "formula": "Al16O72Si24", "method": "Quenched from the melt with the learned potential PET-MAD, which also gave the vibrations, and relaxed with its cell in r²SCAN (our DFT code). The gap with vibrations is from one snapshot, so its difference from the gap at rest is noisy. A gap is at Γ. It passes over one filled level for every 20 anions, and up to as many empty ones that are spread over fewer than ten atoms. The optical permittivity is from r²SCAN in VASP.", "check_against_measurements": {"summary": "This method failed its check, against 20 barriers for holes by photoemission on MoS₂ and WS₂ of one or more layers. A change of insulator was 1.31 eV off (root mean square), where 0.5 was allowed and predicting no change gives 1.28. The values were 1.0 eV off, and the worst, one each of TiO₂ and ZnO, 2.5 eV. Three changes of channel on silica were 0.95 eV off, against 0.57. Six conduction edges by internal photoemission were from 0.4 eV too low to 1.4 eV too high. These figures are from before hydrogen was tethered to the anions in the melt. The channel's gap, which the barrier for electrons subtracts, is unchecked, as are the density, the permittivity and the bonds.", "properties": {}}, "caveats": ["By our own rule, a cell is partly crystallised if its cations' strongest Bragg peak is over half a perfect crystal's. Glassy ones have 0.15 to 0.4 of it, and some lie between.", "The hybrid's gaps of these glasses can miss those of real films by about 2 eV either way. Silica's is 9.9 eV against a measured 8.9 (Afanas'ev and Stesmans, 2000)."], "quench_ps": 13.8, "partly_crystallised": false, "density_g_cm3": 2.287, "optical_permittivity_zz": 2.185, "gap_ev": {"r2scan": 5.149, "hse06": 6.244, "dielectric_dependent_pbe0": 9.144, "dielectric_dependent_pbe0_with_vibrations": 8.674}, "cations": {"Al": {"anions_around": 4.438, "median_bond_angstrom": 1.805}, "Si": {"anions_around": 4.0, "median_bond_angstrom": 1.618}}, "largest_force_left_ev_angstrom": 0.043, "structure_from_learned_potential": {"lattice_angstrom": [[11.967, 0.0, 0.0], [0.0, 11.967, 0.0], [0.0, 0.0, 11.967]], "sites_fractional": [["O", 0.3236, 0.1329, 0.4032], ["O", 0.0156, 0.8588, 0.8757], ["O", 0.9548, 0.3262, 0.4043], ["O", 0.8207, 0.4343, 0.2683], ["Si", 0.5927, 0.1722, 0.2766], ["Si", 0.663, 0.2294, 0.0607], ["Al", 0.5624, 0.2172, 0.6721], ["Si", 0.5281, 0.0711, 0.8966], ["O", 0.3479, 0.5852, 0.0065], ["O", 0.5633, 0.7596, 0.4384], ["O", 0.2116, 0.8771, 0.7684], ["Si", 0.8227, 0.3365, 0.9095], ["O", 0.4799, 0.1917, 0.5395], ["O", 0.7223, 0.7965, 0.7459], ["O", 0.0928, 0.1995, 0.5166], ["Si", 0.6185, 0.7057, 0.7437], ["Al", 0.3184, 0.984, 0.4717], ["O", 0.899, 0.6717, 0.9286], ["O", 0.0409, 0.9683, 0.6383], ["Al", 0.0194, 0.3225, 0.0402], ["O", 0.3683, 0.478, 0.2103], ["Al", 0.0281, 0.2907, 0.7707], ["O", 0.5255, 0.4741, 0.8642], ["Si", 0.625, 0.4555, 0.7779], ["O", 0.1902, 0.9733, 0.9638], ["O", 0.2177, 0.7616, 0.3191], ["Si", 0.2848, 0.5108, 0.1079], ["O", 0.6158, 0.6326, 0.258], ["O", 0.193, 0.7501, 0.9435], ["O", 0.9709, 0.3326, 0.641], ["O", 0.4643, 0.5603, 0.3921], ["O", 0.0119, 0.74, 0.2805], ["O", 0.4289, 0.7457, 0.2729], ["Al", 0.1209, 0.7899, 0.4214], ["O", 0.5943, 0.3543, 0.6944], ["O", 0.7374, 0.4202, 0.8486], ["O", 0.0333, 0.5155, 0.3328], ["O", 0.904, 0.2649, 0.8353], ["O", 0.1378, 0.2012, 0.7327], ["Si", 0.1491, 0.8665, 0.8857], ["Si", 0.6815, 0.6916, 0.1518], ["Si", 0.9492, 0.403, 0.292], ["O", 0.0125, 0.3685, 0.1804], ["Si", 0.9757, 0.9727, 0.5252], ["O", 0.3462, 0.6437, 0.8118], ["O", 0.6077, 0.0759, 0.3681], ["O", 0.3032, 0.4037, 0.8373], ["O", 0.5152, 0.1212, 0.7732], ["Si", 0.9171, 0.7467, 0.1842], ["O", 0.6356, 0.355, 0.1045], ["Si", 0.2312, 0.335, 0.925], ["Al", 0.7534, 0.028, 0.6172], ["Si", 0.3191, 0.7043, 0.9275], ["O", 0.2506, 0.0577, 0.5985], ["O", 0.9457, 0.6142, 0.1386], ["O", 0.0573, 0.1847, 0.0516], ["O", 0.5706, 0.7102, 0.867], ["Si", 0.3193, 0.8232, 0.2616], ["Al", 0.3487, 0.0874, 0.2556], ["O", 0.2478, 0.5255, 0.3859], ["Si", 0.3673, 0.477, 0.3466], ["Si", 0.7322, 0.906, 0.8269], ["O", 0.7873, 0.7574, 0.2132], ["Al", 0.8625, 0.5658, 0.0215], ["O", 0.6484, 0.5764, 0.7128], ["O", 0.1848, 0.586, 0.1499], ["O", 0.6044, 0.7809, 0.0884], ["Si", 0.3706, 0.2433, 0.4752], ["O", 0.2732, 0.0695, 0.1323], ["O", 0.6775, 0.1511, 0.1706], ["O", 0.4666, 0.1629, 0.2292], ["Si", 0.919, 0.8021, 0.9516], ["Al", 0.1805, 0.119, 0.0248], ["O", 0.5353, 0.7661, 0.6504], ["O", 0.0944, 0.3525, 0.9002], ["Al", 0.3907, 0.514, 0.8608], ["O", 0.7802, 0.2427, 0.996], ["O", 0.1098, 0.4287, 0.5177], ["O", 0.9005, 0.4217, 0.9916], ["Si", 0.1905, 0.1819, 0.6129], ["Al", 0.5692, 0.0664, 0.5036], ["Si", 0.5522, 0.8443, 0.5425], ["Al", 0.6895, 0.3864, 0.2347], ["Al", 0.5447, 0.8141, 0.9616], ["Al", 0.3235, 0.9484, 0.0352], ["O", 0.2406, 0.3977, 0.0492], ["O", 0.7303, 0.5913, 0.0768], ["O", 0.1004, 0.6583, 0.4865], ["O", 0.2609, 0.207, 0.9414], ["Al", 0.069, 0.6138, 0.223], ["O", 0.6631, 0.1385, 0.5983], ["O", 0.3397, 0.9483, 0.3238], ["Si", 0.1258, 0.5362, 0.4417], ["O", 0.6548, 0.9339, 0.5515], ["O", 0.2996, 0.8497, 0.1355], ["O", 0.3965, 0.8124, 0.9577], ["O", 0.584, 0.1681, 0.971], ["Al", 0.1813, 0.931, 0.6424], ["O", 0.3859, 0.3517, 0.3971], ["O", 0.6236, 0.2966, 0.325], ["O", 0.7788, 0.007, 0.7557], ["O", 0.8058, 0.8741, 0.9336], ["Si", 0.0253, 0.3207, 0.5209], ["O", 0.953, 0.8265, 0.0823], ["O", 0.862, 0.0346, 0.5223], ["Si", 0.5182, 0.6751, 0.3423], ["O", 0.2221, 0.8725, 0.5124], ["O", 0.0168, 0.8977, 0.4272], ["O", 0.428, 0.02, 0.9658], ["O", 0.4586, 0.9501, 0.5216], ["O", 0.6071, 0.9433, 0.8878], ["O", 0.2866, 0.271, 0.5768]]}, "structure_after_r2scan": {"lattice_angstrom": [[12.047, 0.044, -0.182], [0.044, 11.229, -0.146], [-0.182, -0.146, 12.124]], "sites_fractional": [["O", 0.3178, 0.1211, 0.4064], ["O", 0.0152, 0.8675, 0.8813], ["O", 0.9515, 0.33, 0.4043], ["O", 0.8218, 0.4558, 0.2715], ["Si", 0.5893, 0.1964, 0.2778], ["Si", 0.6626, 0.243, 0.0635], ["Al", 0.5502, 0.2122, 0.6825], ["Si", 0.5306, 0.0777, 0.9029], ["O", 0.3393, 0.5639, 0.0116], ["O", 0.5786, 0.756, 0.4114], ["O", 0.2033, 0.8555, 0.7614], ["Si", 0.8305, 0.3222, 0.9147], ["O", 0.4721, 0.1905, 0.548], ["O", 0.7261, 0.8021, 0.7466], ["O", 0.0802, 0.1773, 0.52], ["Si", 0.6194, 0.7142, 0.7382], ["Al", 0.3248, 0.9705, 0.4707], ["O", 0.9127, 0.6713, 0.9356], ["O", 0.0522, 0.976, 0.6271], ["Al", 0.0385, 0.3267, 0.051], ["O", 0.3475, 0.465, 0.2156], ["Al", 0.0235, 0.283, 0.7703], ["O", 0.5418, 0.4801, 0.8894], ["Si", 0.6303, 0.4556, 0.7956], ["O", 0.1994, 0.9571, 0.9604], ["O", 0.1918, 0.749, 0.3033], ["Si", 0.2682, 0.4991, 0.1101], ["O", 0.6154, 0.6097, 0.2372], ["O", 0.1811, 0.7239, 0.9319], ["O", 0.9696, 0.3305, 0.6408], ["O", 0.4738, 0.5441, 0.3864], ["O", 0.9926, 0.7659, 0.2964], ["O", 0.414, 0.7178, 0.2693], ["Al", 0.1042, 0.8112, 0.412], ["O", 0.5805, 0.3562, 0.711], ["O", 0.7471, 0.4138, 0.8541], ["O", 0.0411, 0.5266, 0.3337], ["O", 0.9047, 0.2471, 0.8336], ["O", 0.1379, 0.1952, 0.7317], ["Si", 0.1468, 0.8518, 0.8782], ["Si", 0.6785, 0.6957, 0.1376], ["Si", 0.948, 0.4137, 0.2935], ["O", 0.0112, 0.3639, 0.1891], ["Si", 0.0028, 0.0354, 0.5173], ["O", 0.3453, 0.6175, 0.8155], ["O", 0.6201, 0.1071, 0.3753], ["O", 0.3176, 0.3745, 0.8493], ["O", 0.4956, 0.1215, 0.7822], ["Si", 0.9069, 0.7627, 0.191], ["O", 0.6481, 0.38, 0.1001], ["Si", 0.2277, 0.3149, 0.9214], ["Al", 0.7686, 0.0372, 0.6127], ["Si", 0.3089, 0.6821, 0.9266], ["O", 0.263, 0.0463, 0.604], ["O", 0.9481, 0.6251, 0.1502], ["O", 0.0604, 0.1761, 0.052], ["O", 0.5517, 0.7407, 0.8453], ["Si", 0.3058, 0.8028, 0.2555], ["Al", 0.3493, 0.0793, 0.2598], ["O", 0.2523, 0.537, 0.4018], ["Si", 0.3605, 0.4737, 0.3497], ["Si", 0.7425, 0.9201, 0.8259], ["O", 0.7752, 0.7699, 0.2096], ["Al", 0.8749, 0.5655, 0.0278], ["O", 0.6539, 0.5757, 0.7267], ["O", 0.1697, 0.5834, 0.1428], ["O", 0.5918, 0.7829, 0.0789], ["Si", 0.3619, 0.2377, 0.4816], ["O", 0.2813, 0.0588, 0.1319], ["O", 0.6663, 0.1616, 0.1719], ["O", 0.4613, 0.1662, 0.2417], ["Si", 0.9234, 0.8114, 0.9593], ["Al", 0.1795, 0.102, 0.0285], ["O", 0.5523, 0.7559, 0.6244], ["O", 0.0964, 0.3469, 0.8912], ["Al", 0.4031, 0.4914, 0.8732], ["O", 0.7759, 0.229, 0.9955], ["O", 0.1084, 0.4305, 0.5191], ["O", 0.9125, 0.4127, 0.9964], ["Si", 0.1917, 0.1699, 0.6176], ["Al", 0.5769, 0.0736, 0.5012], ["Si", 0.5716, 0.8393, 0.5223], ["Al", 0.6814, 0.4357, 0.2316], ["Al", 0.53, 0.8356, 0.9552], ["Al", 0.3282, 0.9306, 0.0364], ["O", 0.2154, 0.3782, 0.0515], ["O", 0.739, 0.5963, 0.0652], ["O", 0.0922, 0.6765, 0.4886], ["O", 0.2594, 0.1803, 0.9397], ["Al", 0.0789, 0.643, 0.2344], ["O", 0.6574, 0.1384, 0.6126], ["O", 0.336, 0.9302, 0.3216], ["Si", 0.1264, 0.5466, 0.4469], ["O", 0.6733, 0.9336, 0.5345], ["O", 0.2869, 0.8285, 0.1313], ["O", 0.3837, 0.7962, 0.9606], ["O", 0.5673, 0.1913, 0.9771], ["Al", 0.1831, 0.9129, 0.635], ["O", 0.3743, 0.3434, 0.3995], ["O", 0.6111, 0.3358, 0.3114], ["O", 0.7953, 0.0159, 0.7505], ["O", 0.8104, 0.8845, 0.9353], ["Si", 0.0182, 0.3234, 0.5214], ["O", 0.9487, 0.843, 0.0914], ["O", 0.8764, 0.0714, 0.5281], ["Si", 0.5213, 0.6593, 0.3279], ["O", 0.2282, 0.8583, 0.5041], ["O", 0.0443, 0.9577, 0.4146], ["O", 0.4548, 0.9895, 0.9775], ["O", 0.4722, 0.9461, 0.5073], ["O", 0.6236, 0.9648, 0.8848], ["O", 0.2726, 0.2714, 0.5742]]}, "run_times": ["r²SCAN and HSE06 on the channel in our DFT code, 2 runs (3 to 12 atoms): 8 to 30 s each on 16 vCPUs (AMD EPYC, Intel Xeon).", "melt, quench and vibrations of the glass with PET-MAD, 6 runs (112 atoms): 2,626 to 3,510 s each on 4 vCPUs (AMD EPYC).", "r²SCAN relaxation of the glass in our DFT code, 6 runs (112 atoms): 91 to 248 s each on 16 vCPUs (AMD EPYC, Intel Xeon).", "levels of the glass in our DFT code, once with HSE06 and twice with dielectric-dependent PBE0, 6 runs (112 atoms): 170 to 353 s each on 16 vCPUs (AMD EPYC, Intel Xeon).", "melt and quench of the film with PET-MAD, 16 runs (138 atoms): 815 to 1,371 s each on 4 vCPUs (Intel Xeon).", "relaxation of the sheet on the film with PET-MAD and D3, 16 runs (174 atoms): 247 to 867 s each on 4 vCPUs (AMD EPYC, Intel Xeon).", "r²SCAN+rVV10 relaxation of the stack in our DFT code, 16 runs (174 atoms): 50 to 108 s each on 16 vCPUs (AMD EPYC, Intel Xeon)."]}